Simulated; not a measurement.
{"material": "amorphous As₃₇S₃₉Se₂₄", "nominal_atomic_percent": {"As": 37.0, "S": 39.0, "Se": 24.0}, "how_its_cells_were_made": "A learned potential (a NEP) cooled 6 melts of about 99 atoms (starting temperature 1200 K) at 0.7 K/ps, under 0.3 GPa, and another, PET-MAD, annealed them. VASP, in r²SCAN+rVV10 without spin, then relaxed each glass's atoms and volume at 0 K. The melts were cooled under a load, which was chosen to bring six trial glasses near their measured densities. So fast a quench leaves more disorder than a real glass has, and the composition may really crystallise or unmix.", "cells": 5, "density": {"method": "The volume that VASP's r²SCAN+rVV10 gave after the learned potential's quench.", "known_error": "It was about 4% under the measured density in 32 chalcogenide glasses and films.", "g_per_cm3": 3.53}, "thermal_conductivity": {"method": "Calculated by the harmonic theory of Allen and Feldman, in r²SCAN+rVV10 without spin, by our plane-wave PAW DFT code. That relaxed each cell's atoms again at its volume, to 0.003 eV/Å, and found its force constants by perturbation theory, at 300 eV and Γ. They were interpolated to 4×4×4 wavevectors, with the long-ranged forces of the Born charges. A mode's diffusivity sums its couplings to the others by the heat flux, and we gave that sum's delta function a Gaussian's standard deviation of 0.48 to 0.51 meV, which is four spacings of the lower half of the modes. The modes have Bose–Einstein statistics, and the structure is frozen at every temperature. Anharmonicity, the long free paths of sound waves, any electrons' heat and a film's interfaces are left out.", "known_error": "It usually reads low, and it failed its check on changes. For about 35 chalcogenide glasses and films at room temperature, it gave a median of about 0.75 of the measured value, and 0.6 to 1.15 for eight in ten. Most bulk selenides read about 0.7, as did Ge₂Sb₂Te₅, the best-measured film, while one laboratory's films and two Te-rich glasses mostly read high. It followed the changes among bulk Ge–Ga–Se glasses, but among like tellurides it did worse than assuming none. Other temperatures are unchecked, and many such glasses soften or crystallise below 600 K.", "numerical_tests": "In tests on about ten chalcogenide cells, another k-point moved the value at 300 K by up to 4%, and the recommended 500 eV by about 1% at most. Leaving out the Born charges' forces lowered it by 2 to 6%. VASP's force constants, with our own sum, gave 7% more in one cell. Twice the atoms moved GeSe₂'s by −1 ± 3%.", "cautions": ["Some of these results are doubtful; see the notes after them."], "at_300_k_w_per_m_k": 0.157, "its_standard_error_over_the_cells": 0.005, "by_cell_at_300_k_w_per_m_k": {"1": 0.155, "2": 0.175, "3": 0.158, "4": 0.153, "5": 0.142}, "thermal_diffusivity_at_300_k_mm2_per_s": 0.114, "by_temperature_w_per_m_k": {"100 K": 0.136, "150 K": 0.147, "200 K": 0.152, "250 K": 0.155, "300 K": 0.157, "400 K": 0.158, "500 K": 0.159, "600 K": 0.16}, "notes_on_the_results": {"cautions": ["In cell 3, some interpolated modes away from Γ are imaginary, and are left out."]}}, "minimum_thermal_conductivity": {"method": "Cahill and Pohl's formula, for comparison, with the speeds of sound from Voigt's averages of VASP's r²SCAN+rVV10 elastic constants. For those a learned potential proposed how the ions follow a strain.", "known_error": "It reads high. For about 35 chalcogenides, the value at 300 K was a median 1.3 times the measured one, and 1.1 to 2.1 for eight in ten. Such cells' Young's moduli average about 14% under the measured ones, so the speeds are probably a little low.", "longitudinal_and_transverse_speeds_km_per_s": [2.37, 1.26], "at_300_k_w_per_m_k": 0.29, "at_high_temperature_w_per_m_k": 0.3}, "thermodynamics": {"method": "Our harmonic sums over the same r²SCAN+rVV10 modes of our DFT code, at constant volume.", "known_error": "They weren't checked against measurements. They leave out anharmonicity, expansion, the glass transition and the configurational entropy.", "heat_capacity_j_per_g_k": {"100 K": 0.257, "150 K": 0.32, "200 K": 0.355, "250 K": 0.375, "300 K": 0.388, "400 K": 0.402, "500 K": 0.408, "600 K": 0.412}, "vibrational_entropy_at_300_k_j_per_k_and_mole_of_atoms": 37.1, "zero_point_energy_mev_per_atom": 33.2}, "vibrations": {"method": "Our sums over the same harmonic r²SCAN+rVV10 modes and Allen–Feldman diffusivities of our DFT code, with the cells pooled. A participation ratio is 1 where all atoms share a mode's energy equally.", "known_error": "They weren't checked against measurements. In four cells of various glasses, VASP's wavenumbers agreed within about 5 cm⁻¹ (root mean square). So small a cell describes the lowest band poorly, and overstates a localised mode's participation ratio.", "columns": ["per cent of the modes", "their mean diffusivity in mm²/s", "per cent of the conductivity at 300 K", "their mean participation ratio at Γ", "per cent of the infrared intensity at Γ, by the Born charges of every cell"], "by_wavenumber_per_cm": {"0 to 50": [14.1, 0.314, 41.9, 0.41, 1.0], "50 to 100": [20.3, 0.171, 32.6, 0.43, 3.1], "100 to 150": [15.8, 0.093, 13.6, 0.34, 3.9], "150 to 200": [9.8, 0.033, 2.9, 0.16, 6.0], "200 to 250": [9.9, 0.025, 2.1, 0.1, 20.7], "250 to 300": [7.6, 0.022, 1.3, 0.08, 20.9], "300 to 350": [10.6, 0.046, 3.7, 0.12, 31.6], "350 to 400": [10.6, 0.022, 1.7, 0.09, 11.5], "400 to 450": [0.3, 0.001, 0.0, 0.03, 0.3], "450 to 500": [0.6, 0.001, 0.0, 0.02, 0.9], "500 to 550": [0.3, 0.0, 0.0, 0.02, 0.1]}}, "dielectric_response": {"method": "Perturbation theory in r²SCAN+rVV10 by our DFT code, on one shifted k-point, with the ions' part from the harmonic modes at Γ. One soft mode can dominate that part in a cell, so these are medians over every cell.", "known_error": "These weren't checked against measurements, and defect levels in a quenched cell's gap can inflate them. In 99 chalcogenide cells the electronic constant was a median 6% above that of a method in VASP, and the static one 9%.", "electronic_dielectric_constant": 6.62, "static_dielectric_constant": 8.99, "mean_born_charges_e": {"As": 1.88, "S": -1.17, "Se": -1.03}}, "notes_on_the_results": {"remarks": ["One melt gave no relaxation. The relaxation stalled."]}, "run_times": ["r²SCAN+rVV10 relaxation, perturbation theory with a field and Allen–Feldman sums in our DFT code, 5 runs (98 to 102 atoms): 726 to 838 s each on 16 vCPUs (AMD EPYC)."]}